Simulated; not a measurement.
{"formula": "CaNiRhAs2", "space_group": "I-4m2", "property": "Bader charges", "method": {"name": "r²SCAN, with Bader's analysis of the density", "program": "our DFT code", "known_error": "In our tests on over 100 crystals, our DFT code's and VASP's mean charges of an element differed by 0.01 e in the median, and by about 0.3 e at most, in perchlorates, where our DFT code's match a calculation with all the electrons."}, "notes": ["A Bader charge is not an oxidation state: in a salt it's usually smaller, and in an alloy it also counts how the atoms share the space.", "Our own script averages the atoms' charges, and gives any maximum of the density on a bond between two like atoms of a non-metal or metalloid to those atoms.", "Electrons between the atoms, as in an electride, count as an atom's unless the density has a maximum there."], "caution": "The crystal's structure or ground state is in some doubt; see the notes after the results.", "values": {"mean_charges_e": {"Ca": 1.43, "Ni": 0.02, "Rh": -0.48, "As": -0.48}, "mean_basin_volumes_Å3": {"Ca": 13.5, "Ni": 13.6, "Rh": 18.8, "As": 20.5}}, "structure": {"cell": {"a": 4.136, "c": 10.157}, "sites": [["Ca", "2a", 0, 0, 0], ["Ni", "2c", 0, 0.5, 0.25], ["Rh", "2d", 0, 0.5, 0.75], ["As", "4e", 0, 0, 0.3709]], "relaxed_in": "r²SCAN", "starting_structure": "a calculated one from the Alexandria database"}, "ground_state": {"method": "r²SCAN", "program": "our DFT code", "energy_above_hull_meV_per_atom": 76, "magnetic_order": "none"}, "notes_on_the_results": {"notes": ["The remaining notes are on the crystal's structure and ground state.", "The crystal lies 76 meV per atom above another structure of this formula, one built by analogy with a form of LaNiRhAs₂, in space group P4/nmm."]}, "run_times": {"this_property": ["Our DFT code, r²SCAN single point with Bader charges (5 atoms, 972 k-points): 32 s on 4 vCPUs (Intel Xeon)."]}}